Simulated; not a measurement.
{"formula": "V4MoFe", "space_group": "P4/mmm", "property": "altermagnetism and spin splitting", "method": {"name": "r²SCAN", "program": "dft", "known_error": "Its classing of a given order agreed with a second analysis for all 137 antiferromagnets in our tests, so it is as sure as the calculated order and structure."}, "notes": ["The remaining notes are on the crystal's structure and ground state.", "r²SCAN can give a metal moments that are too large, or that the real one lacks, and can choose the wrong order."], "values": {"is_altermagnet": false, "largest_spin_moment_within_a_sphere_μB": 2.24}, "structure": {"cell": {"a": 2.993, "c": 8.944}, "sites": [["V", "2g", 0, 0, 0.3401], ["V", "2h", 0.5, 0.5, 0.1717], ["Mo", "1a", 0, 0, 0], ["Fe", "1d", 0.5, 0.5, 0.5]], "relaxed_in": "r²SCAN", "starting_structure": "a calculated one from the Alexandria database"}, "ground_state": {"method": "r²SCAN", "program": "dft", "energy_above_hull_meV_per_atom": 0, "magnetic_order": "antiferromagnetic"}, "notes_on_the_results": {"notes": ["In the calculated order, spins are opposed in all of the Fe–V1 pairs at 2.55 Å and in none of the V1–V1 pairs at 2.86 Å. An element's sites are numbered as they come in the structure. The real crystal's pattern can be another.", "It isn't an altermagnet, since a translation takes one spin's atoms to the other's, which makes the two spins' bands the same at every k-point. None of the orders that were searched is one."]}}